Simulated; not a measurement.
{"formula": "Ba2MnWO6", "space_group": "Fm-3m", "property": "quasiparticle band gap", "method": {"name": "G₀W₀ from r²SCAN, without phonons or spin–orbit coupling, but for the values that name the coupling", "program": "VASP 6.6.1", "known_error": "In our tests on 16 magnetic insulators of 3d metals, G₀W₀ from r²SCAN missed the measured gap, mostly an optical one, by 0.35 eV on average and by 1.1 at worst, and was usually too narrow."}, "notes": ["The d orbitals of Mn are filled as in the ground state, but neither r²SCAN nor G₀W₀ has a U.", "Whether the gap is direct is judged in the zone of the magnetic cell, which is twice as large as the crystal's primitive cell and folds its bands.", "Excitations within a partly filled d shell can absorb light far below this gap.", "VASP gives the quasiparticle levels, in the ground state's magnetic order, and our own scripts extrapolate them in k-points and basis and interpolate them between k-points.", "The remaining notes are on the crystal's structure and ground state.", "r²SCAN+U can choose the wrong magnetic order, or give one to a crystal that really has none."], "caution": "Some of these results are doubtful; see the notes after them.", "values": {"band_gap_eV": 3.19, "gap_type": "direct, or nearly so", "least_direct_gap_eV": 3.19, "numerical_error_eV": 0.17, "band_gap_with_spin_orbit_eV": 3.14, "band_gap_in_r²SCAN_eV": 1.74, "quasiparticle_weight_at_valence_top": 0.72, "quasiparticle_weight_at_conduction_bottom": 0.78}, "structure": {"cell": {"a": 8.223}, "sites": [["Ba", "8c", 0.25, 0.25, 0.25], ["Mn", "4a", 0, 0, 0], ["W", "4b", 0.5, 0.5, 0.5], ["O", "24e", 0.2656, 0, 0]], "relaxed_in": "r²SCAN+U (U = 1.7 eV on Mn and 3 eV on W)", "starting_structure": "a calculated one from the Materials Project"}, "ground_state": {"method": "r²SCAN+U", "program": "our DFT code", "energy_above_hull_meV_per_atom": 0, "band_gap_eV": 2.43, "band_gap_with_spin_orbit_eV": 2.4, "magnetic_order": "antiferromagnetic"}, "notes_on_the_results": {"notes": ["Other k-points, in another valley or along a flat band, lie so near an edge in energy that whether the gap is direct is too close to tell.", "By their charge within the atoms' spheres, the states at the top are 67% Mn d and 22% O p, and those at the bottom 52% W d and 11% Mn d. In these runs r²SCAN's own gap is 1.74 eV. The electrons' permittivity ε∞, in the RPA on r²SCAN's orbitals, is 4.7 on the finest mesh. The quasiparticles' weights Z are 0.72 at the top and 0.78 at the bottom.", "Convergence: meshes of 4 and 8 k-points, with the screening and the empty bands cut off at 100 eV, put the two edge states 3.32 eV apart. Extrapolating the mesh changes that by +0.02 eV, and extrapolating the basis by −0.15 eV. These steps are numerical, and only their sum is G₀W₀'s gap. The basis's effect was found on a coarse mesh, in the chemical cell with parallel spins, with cutoffs of up to 390 eV, and carried to these states by a fit on their orbitals. The gap's numerical error is about ±0.17 eV, mostly from the basis.", "With spin–orbit coupling and the spins along c, the gap is 3.14 eV. The shifts are those of like states in self-consistent r²SCAN+U, at the edges' k-points and others near them in energy. That run has a U of 4 eV, starts from the collinear filling of the d orbitals, and tries no other."]}, "run_times": {"this_property": ["VASP, G₀W₀@r²SCAN quasiparticle energies with ground states in r²SCAN+U and r²SCAN, 3 runs (100 eV screening cutoff, spin-polarised): from 2.6 min (10 atoms, 4 k-points, 352 bands) to 24 min (20 atoms, 2×2×2 k-mesh, 720 bands) on 16 vCPUs (AMD EPYC), summing to 36 min.", "VASP, G₀W₀@r²SCAN quasiparticle energies with ground states in r²SCAN+U and r²SCAN, 2 runs (10 atoms, 4 k-points, spin-polarised): 12 min (1,376 bands, 260 eV screening cutoff) and 31 min (2,464 bands, 390 eV screening cutoff) on 32 vCPUs.", "VASP, r²SCAN+U band energies with and without spin–orbit coupling, including ground states in r²SCAN+U and r²SCAN (20 atoms, 4 k-points, spin-polarised): 19 min on 16 vCPUs (AMD EPYC).", "Together these used 37 vCPU-hours."]}}